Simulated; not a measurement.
{"formula": "Ba2TiS4", "space_group": "Pnma", "property": "point defect", "of": {"defect": "Ta on Ti's site"}, "method": {"name": "r²SCAN+rVV10 supercell at one k-point, searched from several starting structures in PBEsol, corrected for its size, and set against HSE06's band edges", "program": "VASP 6.6.1, with our DFT code for the band edges and the permittivity, and pydefect 0.10.1 for the correction"}, "notes": ["Charges from +1 to −1 were calculated, in a supercell of 56 atoms whose images lie 11.4 Å apart. There, at one mean-value k-point, away from Γ, VASP relaxed ten defect structures with PBEsol, and then, with r²SCAN+rVV10, the best at each charge that the defect held. A relaxation stops, often at its first step in the second functional, once it is predicted to gain under 4 meV more in the first or 8 meV in the second, and that gain is counted. One that runs out of steps may have up to 50 meV left. The size correction (after Kumagai and Oba) uses a static permittivity of 12 to 20 by axis.", "Spin–orbit coupling is left out, though it is strong in the 5d shell of Ta, so any level or spin that involves that shell is less sure.", "The remaining notes are on the crystal's structure and ground state.", "The gap in r²SCAN+rVV10 is typically 20 to 30% too narrow, by our tests."], "caution": "Some of these results are doubtful; see the notes after them.", "structure": {"cell": {"a": 9.083, "b": 6.815, "c": 12.329}, "sites": [["Ba", "4c", 0.0246, 0.25, 0.1734], ["Ba", "4c", 0.367, 0.25, 0.9168], ["Ti", "4c", 0.2721, 0.25, 0.5737], ["S", "4c", 0.0187, 0.25, 0.9067], ["S", "4c", 0.1927, 0.25, 0.4009], ["S", "8d", 0.1672, 0.5096, 0.6503]], "relaxed_in": "r²SCAN+rVV10", "starting_structure": "a measured one from the Crystallography Open Database"}, "values": {"host_band_gap_eV": 2.96, "stable_charges": [1, 0], "further_charges_may_be_stable": true, "transition_levels": [{"charges": "+1/0", "above_valence_band_eV": 2.61, "below_conduction_band_eV": 0.35}], "formation_energy_with_fermi_level_at_valence_band_top_eV": {"+1": -1.39, "0": 1.22}, "formation_energy_with_fermi_level_in_mid_gap_eV": 0.08, "growth_for_these_energies": {"favours_the_defect": "most", "chemical_potentials_from_elements_at_0_K_eV": {"Ta": -1.11, "Ti": -1.96}, "in_equilibrium_with": ["solid Ba₃TiS₅ from the Materials Project", "solid Ba₂TiTaS₆ from our own calculations"]}, "unpaired_electrons": {"+1": 0, "0": 1}, "capture_of_a_carrier": {"charge_before": 0, "captures": "hole", "zero_phonon_line_eV": 2.61, "relaxation_energy_eV": 0.44, "mean_phonon_energy_meV": 32, "huang_rhys_factor": 13.5, "classical_barrier_to_nonradiative_capture_eV": 2.71, "emission_peak_if_radiative_eV": 2.17, "emission_width_at_300_K_eV": 0.37}}, "ground_state": {"method": "r²SCAN+rVV10", "program": "our DFT code", "energy_above_hull_meV_per_atom": 0, "magnetic_order": "none"}, "notes_on_the_results": {"notes": ["Aligned by the mean electrostatic potential, HSE06's valence-band top lies 0.33 eV below r²SCAN+rVV10's, and its conduction-band bottom 0.26 eV above r²SCAN+rVV10's, whose gap is 2.37 eV with the supercell's settings. Unless it is said below, a deep level stays put while those edges move, so its depth changes by that edge's shift.", "At the level (+1/0) the electron is localised on a single Ta (one with 4 S neighbours), though it is at the point of spreading. Its energy is taken from the orbital that it fills, in the distorted cell with that orbital empty, since r²SCAN would spread it out, and moves with the conduction-band bottom from r²SCAN to HSE06. It isn't known whether the defect can turn negative, since no starting structure put a second electron into the first one's distortion.", "At a charge of +1, it has 4 S at 2.24 to 2.27 Å, where Ti had 4 S at 2.22 to 2.25 Å. At a charge of 0 the defect has the localised electron. 61% of its orbital is on one Ta, with 6% on one Ti, 6.8 Å away. The Ta's 4 bonds to S, of 2.24 to 2.27 Å, lengthen by 0.04 Å.", "At a charge of 0 the defect can capture a hole from the valence-band top, which frees 2.61 eV. The atoms then move, by 3.5 amu^½ Å in mass-weighted distance, and give 0.44 eV to phonons, so the emission peaks at 2.17 eV. Of that relaxation, 0.19 eV is the correction for the cell's size, mostly for the ions' polarisation beyond it. The motion and its forces are only those within the cell. By the forces that set off that motion, the phonons' mean energy is 32 meV, and so the Huang–Rhys factor is 14. That makes the band 0.28 eV wide at half its height in the cold, and 0.37 eV at 300 K. The two states' parabolas cross 2.7 eV up, which is the classical barrier to capture without light. Any error in HSE06's gap passes into these energies. Stiff modes rule the phonons' mean energy, so the Huang–Rhys factor is a lower bound. This isn't the light of a transition within Ta's own d or f shells, which wasn't calculated. The hole is taken from its band's edge, though by this method it first traps itself in this crystal, by perhaps 0.19 eV, which would lower the zero-phonon line by as much. In our tests in GaN, this method's emission peaks were 0.15 to 0.9 eV too low.", "Where Ta has a partly filled d or f shell, its levels are less sure, since r²SCAN misplaces such a shell. At a charge of −1 the extra electrons spread widely from each of the search's usual starting structures that settled in PBEsol, whose conduction band lies too low. So four distorted starting structures were relaxed again at a k-point where that band lies 0.13 eV higher. None gave a settled structure with those electrons localised in the gap. A DX centre isn't ruled out.", "With the Fermi level less than 1.39 eV above the valence-band top its energy is below zero, so it would form until it had pushed the Fermi level back.", "Only the nearest neighbours are listed, so longer bonds may be left out. HSE06 often makes so wide a gap too narrow, by a few tenths of an eV or, in the widest, by over 2 eV, so levels may lie further from one edge or both than is given, and one just inside the true gap may be missed. The edges' error also passes into the formation energies of charged states, and of those with a shallow or localised carrier.", "The remaining notes are on the crystal's structure and ground state.", "Learned potentials relaxed some other structures of this formula and put them higher, and DFT didn't calculate them, so one may still be lower."], "on_the_method": {"known_error": "Twenty donors' levels were 0.15 eV from measured ones on average, but the seven deeper than 0.1 eV were 0.4 off and the worst 1.4; formation energies were 0.5 eV off for Schottky and Frenkel pairs, nearly all in halides, and a like calculation of neutral oxygen vacancies was 0.8 eV off."}}, "run_times": {"this_property": ["Our DFT code, r²SCAN single point (28 atoms, 18 k-points): 20 s on 4 vCPUs (AMD EPYC).", "Our DFT code, r²SCAN single point (28 atoms, 48 k-points): 13 s on 16 vCPUs (AMD EPYC).", "Our DFT code, r²SCAN single point with band energies, 2 runs (28 atoms, 18 k-points): 13 s (bands at 19 k-points) and 23 s (bands at 44 k-points) on 16 vCPUs (AMD EPYC).", "Our DFT code, HSE06 single point with band energies (28 atoms, 18 k-points, bands at 1 k-point): 3.7 min on 32 vCPUs (AMD EPYC).", "Our DFT code, r²SCAN single point with band energies (28 atoms, 32 k-points, bands at 4 k-points): 14 s on 16 vCPUs (AMD EPYC).", "Our DFT code, r²SCAN DFPT Γ-point phonons, permittivity and Born charges with their ground state (28 atoms, 24 k-points, further k-points of its own for the field's response): 1.8 min on 16 vCPUs (AMD EPYC).", "pydefect, finite-size charge corrections, 17 runs: 2 to 3 s each on 4 vCPUs (Intel Xeon), summing to 35 s.", "Its runs, timed or not, include those on the perfect crystal, and any on an element, but not those behind its hull of competing phases."]}}